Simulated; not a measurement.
{"step": "Al(C2H5)Cl* → AlCl* + C2H5*", "face": "D0₂₃-ZrAl₃(110)", "about": "Part of a network of reactions for the thermal atomic layer deposition of ZrAl3 on itself. The slab was cut from the crystal at rev-vdW-DF2's lattice (a = 4.007, c = 17.296 Å), and is 8.6 Å thick, with its lowest 57% of atoms held and Al outermost. In rev-vdW-DF2 it had the lowest surface energy of 26 endings of 5 low-index faces that aren't polar, each in its smallest cell, at chemical potentials midway between those of the film's equilibria with its two neighbouring solids. In rev-vdW-DF2's tests of this slab with Cl, CO and an adatom, a finer k-mesh than the energies' moved an energy of adsorption by up to 0.03 eV (1.9%), a wider cell (where the site was the same) by 0.01 eV (0.7%), and more held layers by 0.05 eV (3.6%), where the percentages are of those energies' mean size. The film is taken to be this form of the crystal, though it may grow in another, or be amorphous.", "method": "Plane-wave PAW DFT in our DFT code. rev-vdW-DF2 made the structures and vibrations, from starts that learned potentials proposed, and r²SCAN+rVV10, optB88-vdW and RPBE are single points on those structures. optB88-vdW is close kin to rev-vdW-DF2, so their agreement shows little, and RPBE has no dispersion, so it binds large fragments too weakly. A star marks what is adsorbed. Each fragment is alone in its cell on a clean face, where a film that grows is crowded and rough. Energies are electronic, with no zero-point energy unless they say so. The slab is Al66Zr18, with its lowest 48 atoms held, in a cell of 1.47 nm² by 25 Å, with a dipole correction. Its k-mesh is 2×2 shifted for structures and 3×3 shifted for energies, which are extrapolated from a Gaussian smearing of 0.2 eV. Each energy had a search for lower electronic states. rev-vdW-DF2's also tested for a magnet, and the other methods have spin only where it found one. Wavenumbers are with the slab held still, so by the reduced mass the stretch of a bond to one of its atoms is too low, by up to about half where that atom is much the lighter. Reactants and products are each at their lowest found, and apart, from runs that aren't among those timed here. Atoms count as bonded within 1.22 times the sum of their covalent radii plus 0.1 Å, and hollows of different stacking aren't told apart.", "search": "The learned potential PET-MAD began 18 scans and 40 guesses with the bonds half made, and refined the lowest, which it also tried at 24 other places. Another learned potential climbed from 32 copies of the lowest tops. DFT tried 4 of the lowest paths, and a lower one may exist. Moves between sites and conformers are taken to be faster than the step. One calculator jumped between all these structures, which is the likely cause of any warning on its trajectory's energy.", "known_errors": ["Against 15 barriers of small molecules on Ru, Rh, Ir and NiAl, derived from measurements (three are those of functionals that match molecular beams, one of them RPBE), the mean absolute error was 0.41 eV (46% of the mean size) in rev-vdW-DF2, 0.50 (55%) in r²SCAN+rVV10, 0.35 (39%) in optB88-vdW and 0.16 (18%) in RPBE. On average rev-vdW-DF2 put the 7 from the gas 0.56 eV (77%) too low, the 5 splittings on the surface 0.29 eV (31%) too low and the 3 recombinations 0.28 eV (22%) too high. In rev-vdW-DF2, 29 differences between them of over 0.2 eV (0.87 on average) were 58% off, and 86% had the right sign. So rev-vdW-DF2 missed our pass mark (0.2 eV and 25%, with differences under 50% off and 85% right in sign). RPBE met it. Trends between faces are barely tested. No measured case had a halogen, a precursor or a large ligand, or was on Mo or a silicide.", "In all 26 whole reactions that were checked against tabulated enthalpies (of metal halides, carbonyls and RuO₄), all four methods put the way from the gaseous precursor to the film too far uphill, by a mean 1.6 to 1.9 eV a molecule (47% to 57% of the mean size). Their spread doesn't show this error, and how it's shared among the steps is unknown.", "A random 162 steps were searched again on PET-MAD alone, about three times as hard and from another seed. In rev-vdW-DF2 its top was over 0.1 eV lower (about 14% of a typical barrier) in 24, and that much higher in 11. Only 10 of the lower ones were converged saddles that lead to the products, and those were at most 0.5 eV lower.", "As a test of the program alone, VASP made r²SCAN+rVV10 single points on the same structures for 1099 steps of smaller fragments without spin. Its barriers differed from our DFT code's by a mean 0.004 eV (0.6% of their mean size), and by at most 0.03."], "outcome": "The top is a saddle that was converged on DFT's forces, with a negative curvature along its mode. DFT relaxations from its two sides gave the structures before and after it. Those could stop at 0.05 eV/Å, so either may be a shelf and no true minimum.", "top_above_the_reactants_eV": {"rev-vdW-DF2": 0.39, "r²SCAN+rVV10": 0.37, "optB88-vdW": 0.41, "RPBE": 0.43, "range": "0.06 eV, 15% of their mean size (0.04 eV without RPBE)"}, "reaction_energy_eV": {"rev-vdW-DF2": 0.4, "r²SCAN+rVV10": 0.37, "optB88-vdW": 0.4, "RPBE": 0.31, "range": "0.09 eV, 24% of their mean size (0.03 eV without RPBE)", "signs": "agree"}, "rates": {"about": "By transition-state theory, at kT/h over the highest in free energy of the top and the two sides, with no tunnelling, diffusion or count of equivalent paths. Where two fragments meet, a constant is per site, and is to be multiplied by both coverages. The adsorbate's atoms vibrate harmonically on a rigid slab, with imaginary modes and those under 50 cm⁻¹ raised to that, which understates the entropy of what is loosely bound.", "°C": [200, 300, 400], "forward": {"rev-vdW-DF2_zero_point_change_to_the_top_eV": -0.02, "rev-vdW-DF2_prefactor_over_the_top_at_300_°C_per_s": "1.6e+12", "log10_rate_constant_per_s": {"rev-vdW-DF2": [8.2, 8.9, 9.4], "r²SCAN+rVV10": [8.5, 9.1, 9.6], "optB88-vdW": [8.0, 8.8, 9.3], "RPBE": [7.8, 8.6, 9.1], "range": [0.7, 0.5, 0.5], "range_without_RPBE": [0.5, 0.3, 0.3]}}, "backward": {"rev-vdW-DF2_zero_point_change_to_the_top_eV": -0.01, "rev-vdW-DF2_prefactor_over_the_top_at_300_°C_per_s": "5.8e+11", "log10_rate_constant_per_s": {"rev-vdW-DF2": [11.9, 11.9, 11.9], "r²SCAN+rVV10": [11.9, 11.8, 11.8], "optB88-vdW": [11.7, 11.7, 11.7], "RPBE": [10.6, 10.8, 10.9], "range": [1.3, 1.1, 1.0], "range_without_RPBE": [0.2, 0.2, 0.2]}}}, "in_rev-vdW-DF2": {"apart": {"Al(C2H5)Cl*": "Al to 4 Al and 1 Zr; Cl to 1 Al", "AlCl*": "Al to 5 Al", "C2H5*": "C to 1 Al"}, "along_the_path": {"before": {"eV_against_the_top_on_the_structures_mesh": 0.0, "parting_Al1–C2_Å": 2.27, "bonded": "Al to 3 Al and 1 Zr; C to 1 Al"}, "top": {"eV_against_the_top_on_the_structures_mesh": 0.0, "parting_Al1–C2_Å": 2.47, "bonded": "Al to 3 Al and 1 Zr; C to 1 Al"}, "after": {"eV_against_the_top_on_the_structures_mesh": -0.09, "parting_Al1–C2_Å": 3.39, "bonded": "Al to 4 Al and 1 Zr; C to 1 Al"}}, "at_the_top": {"bonds_to_the_slab_Å": {"Al1–Al(s)": [2.67, 2.96, 3.0], "Al1–Zr(s)": [2.7], "C2–Al(s)": [2.11]}, "own_bonds_Å": {"Al1–C2": 2.47, "C2–H3": 1.11, "C2–H4": 1.11, "C2–C5": 1.53, "C5–H6": 1.1, "C5–H7": 1.1, "C5–H8": 1.1, "Al1–Cl9": 2.14}, "bader_charge_e": -0.8, "bader_charges_e": {"Al1": 0.8, "C2": -0.78, "H3": 0.01, "H4": -0.02, "C5": 0.02, "H6": 0.0, "H7": -0.0, "H8": -0.02, "Cl9": -0.81}, "work_function_eV": {"clean": 4.21, "with_it": 4.29}, "d_band_centre_of_the_bonded_atoms_when_clean_eV": 1.24, "largest_move_of_a_slab_atom_Å": 0.21, "wavenumbers_cm-1": "47i 30 64 83 101 123 155 174 207 242 384 497 502 861 928 975 1151 1189 1366 1388 1426 1439 2868 2895 2910 2965 2997", "structure_Å": "Al1 0.00 0.00 1.21; C2 -0.42 2.19 2.27; H3 -0.11 3.25 2.36; H4 0.45 1.68 2.75; C5 -1.70 1.96 3.09; H6 -1.53 2.12 4.17; H7 -2.50 2.64 2.76; H8 -2.09 0.94 2.98; Cl9 0.25 -1.06 3.05; Zr(s) -0.14 -0.16 -1.48; Al(s) -0.71 2.36 0.18; Al(s) -2.68 0.29 -0.01; Al(s) 2.49 -0.70 -0.31"}}, "run_times": ["a search for a fragment's poses with the learned potential PET-MAD (93 atoms): 873 s on 16 vCPUs (Intel Xeon).", "a search for a step's saddles with the learned potential PET-MAD (93 atoms): 844 s on 16 vCPUs (AMD EPYC).", "rev-vdW-DF2 search for a saddle and its ends in our DFT code, with the learned potential PET-MAD choosing the steps, 2 runs (93 atoms): 434 to 764 s each on 16 vCPUs (AMD EPYC, Intel Xeon).", "rev-vdW-DF2 relaxation of a slab in our DFT code (84 atoms): 34 s on 16 vCPUs (Intel Xeon).", "rev-vdW-DF2 single point on a slab in our DFT code, with a search for lower electronic states, 3 runs (84 to 93 atoms): 63 to 560 s each on 16 vCPUs (AMD EPYC, Intel Xeon).", "r²SCAN+rVV10 single point on a slab in our DFT code, with a search for lower electronic states, 2 runs (84 to 93 atoms): 99 to 158 s each on 16 vCPUs (AMD EPYC, Intel Xeon).", "optB88-vdW single point on a slab in our DFT code, with a search for lower electronic states, 2 runs (84 to 93 atoms): 52 to 56 s each on 16 vCPUs (AMD EPYC).", "RPBE single point on a slab in our DFT code, with a search for lower electronic states, 2 runs (84 to 93 atoms): 31 to 45 s each on 16 vCPUs (AMD EPYC).", "searches for saddles and their ends with a learned potential, and not DFT (93 atoms): 27 s on one shared H100.", "rev-vdW-DF2 force constants of an adsorbate by finite differences in our DFT code, 2 runs (93 atoms): 348 to 428 s each on 16 vCPUs (AMD EPYC)."]}